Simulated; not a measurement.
{"formula": "PrV2O6(IO3)", "space_group": "Pbcm", "property": "band gap", "method": {"name": "HSE06, without phonons or spin–orbit coupling, but for the values that name the coupling", "program": "our DFT code", "known_error": "In our tests on 25 oxides of early transition metals to which it gave 2 to 4 eV, HSE06 missed the measured gap, mostly an edge of absorption, by 0.4 eV on average, and was usually too wide."}, "notes": ["HSE06's band edges were sought on its k-mesh, at points where the ground state's bands lie at or near their edges, and where its own levels pointed to a narrower gap. So a place that symmetry doesn't fix is usually taken from those bands, and is only rough.", "Real 4f levels can lie within the gap, and absorb light below it.", "Coordinates of k are in the reciprocal axes of the conventional cell.", "The remaining notes are on the crystal's structure and ground state.", "Pr is calculated as trivalent, with its 4f electrons held in the core, so their moment and levels are left out. Its PAW file is pslibrary's, regenerated with an added f projector that was set by agreement with VASP.", "Pr's filled 4f level can really lie above the anions' bands, and narrow the gap greatly. Pr₂O₃'s measured optical gap is 3.9 eV (quoted by Boust et al., arXiv:2110.00400), while in our test HSE06 gave 5.3 with Pr's 4f shell frozen.", "The ground state's values with spin–orbit coupling are our DFT code's without it, plus the changes that VASP finds in r²SCAN, since our DFT code can't add it with our PAW files that hold 4f electrons in the core."], "caution": "Some of these results are doubtful; see the notes after them.", "structure": {"cell": {"a": 7.063, "b": 14.537, "c": 7.247}, "sites": [["Pr", "4d", 0.149, 0.0481, 0.25], ["V", "4c", 0.4667, 0.25, 0], ["V", "4d", 0.181, 0.7716, 0.25], ["I", "4d", 0.2969, 0.4438, 0.25], ["O", "4c", 0.7402, 0.25, 0], ["O", "4d", 0.0114, 0.695, 0.25], ["O", "4d", 0.0843, 0.8746, 0.25], ["O", "4d", 0.4668, 0.7782, 0.25], ["O", "4d", 0.4763, 0.9982, 0.25], ["O", "8e", 0.1746, 0.51, 0.0712], ["O", "8e", 0.3337, 0.1587, 0.0435]], "relaxed_in": "r²SCAN", "starting_structure": "a measured one from the Crystallography Open Database"}, "values": {"band_gap_eV": 3.92, "gap_type": "indirect", "valence_top_at": "Γ", "conduction_bottom_at": "near k = (0, 0, 0.42)", "least_direct_gap_eV": 3.97, "least_direct_gap_at": "near k = (0, 0, 0.33)", "band_gap_with_spin_orbit_eV": 3.92, "least_direct_gap_with_spin_orbit_eV": 3.97}, "ground_state": {"method": "r²SCAN", "program": "our DFT code", "energy_above_hull_meV_per_atom": 0, "band_gap_eV": 2.8, "band_gap_with_spin_orbit_eV": 2.8, "magnetic_order_without_4f_moments": "none"}, "notes_on_the_results": {"notes": ["Spin–orbit coupling doesn't change the gap in VASP's r²SCAN on this structure, and so is taken not to change HSE06's. That is only an estimate. The least direct gap with it is estimated in the same way. The coupling can't be added in our DFT code, since our PAW files with 4f electrons in the core are only scalar-relativistic."]}, "run_times": {"this_property": ["Our DFT code, HSE06 single point with band energies (52 atoms, 18 k-points, bands at 7 k-points): 11 min on 32 vCPUs (AMD EPYC)."]}}